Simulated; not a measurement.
{"formula": "CrFe4Pt", "space_group": "F-43m", "property": "Bader charges", "method": {"name": "r²SCAN, with Bader's analysis of the density", "program": "our DFT code", "known_error": "In our tests on over 100 crystals, our DFT code's and VASP's mean charges of an element differed by 0.01 e in the median, and by about 0.3 e at most, in perchlorates, where our DFT code's match a calculation with all the electrons."}, "notes": ["A Bader charge is not an oxidation state: in a salt it's usually smaller, and in an alloy it also counts how the atoms share the space.", "Our own script averages the atoms' charges, and gives any maximum of the density on a bond between two like atoms of a non-metal or metalloid to those atoms.", "Electrons between the atoms, as in an electride, count as an atom's unless the density has a maximum there.", "The values leave out spin–orbit coupling.", "The remaining notes are on the crystal's structure and ground state.", "r²SCAN puts the magnetic metals Cr, Fe and Co too low in energy beside many of their compounds, so one that has been made can seem unstable, most of all where that element is among its competing phases.", "r²SCAN can give a metal moments that are too large, or that the real one lacks, and can choose the wrong order."], "structure": {"cell": {"a": 6.759}, "sites": [["Cr", "4a", 0, 0, 0], ["Fe", "16e", 0.625, 0.625, 0.625], ["Pt", "4c", 0.25, 0.25, 0.25]], "relaxed_in": "r²SCAN", "starting_structure": "a calculated one from the Alexandria database"}, "values": {"mean_charges_e": {"Cr": 0.83, "Fe": 0.08, "Pt": -1.17}, "mean_basin_volumes_Å3": {"Cr": 11.4, "Fe": 11.4, "Pt": 20.4}}, "ground_state": {"method": "r²SCAN", "program": "our DFT code", "energy_above_hull_meV_per_atom": 93, "magnetic_order": "ferrimagnetic"}, "run_times": {"this_property": ["Our DFT code, r²SCAN single point with Bader charges (6 atoms, 11×11×11 k-mesh, spin-polarised): 50 s on 4 vCPUs (AMD EPYC)."]}}